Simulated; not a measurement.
{"formula": "Fe5Al2", "space_group": "R-3m", "property": "magnetic moments under pressure", "method": {"name": "r²SCAN, from cells of slightly less and more volume with the shape and atoms relaxed, at 0 K", "program": "dft", "known_error": "In our tests of r²SCAN on three strongly magnetic metals, the net moment's fall with pressure was within 12% of the measured one in two of them, but three times too small in YFe₂, and in 29 crystals whose d ln m/d ln V was 1 or more, another meta-GGA found no magnetic order in half, and typically differed by a factor of two in the rest."}, "notes": ["The remaining notes are on the crystal's structure and ground state.", "r²SCAN puts the magnetic metals Cr, Fe and Co too low in energy beside many of their compounds, so one that has been made can seem unstable, most of all where that element is among its competing phases.", "r²SCAN can give a metal moments that are too large, or that the real one lacks, and can choose the wrong order."], "caution": "Some of these results are doubtful; see the notes after them.", "structure": {"cell": {"a": 4.098, "c": 17.592}, "sites": [["Fe", "3a", 0, 0, 0], ["Fe", "6c", 0, 0, 0.1472], ["Fe", "6c", 0, 0, 0.285], ["Al", "6c", 0, 0, 0.4249]], "relaxed_in": "r²SCAN", "starting_structure": "a guess, made by putting other elements into another crystal's structure, and relaxing or resizing it with learned potentials"}, "values": {"log_moment_slope_with_log_volume": 0.93, "hydrostatic_bulk_modulus_GPa": 138}, "ground_state": {"method": "r²SCAN", "program": "dft", "energy_above_hull_meV_per_atom": 17, "magnetic_order": "ferromagnetic"}, "notes_on_the_results": {"notes": ["With 2% less and more volume (steps of 0.02 in ln V), and the shape and atoms relaxed, in the same magnetic order, the pressure changes by +2.85 and −2.68 GPa, which is a bulk modulus of 138 GPa. Each 1% of volume changes a by 0.34% and c by 0.31%.", "The integral of the spin density's size, which is 2.00 μB per atom, changes by −1.92% when squeezed and by +1.78% when stretched, so d ln m/d ln V is 0.93. The net moment changes by −0.267 and +0.238 μB per formula unit.", "Its elastic constants didn't settle whether the structure is mechanically stable, and these results are for it with its symmetry kept."]}, "run_times": {"this_property": ["r²SCAN relaxation in a fixed cell, 7 runs (7 atoms, 1,323 k-points, spin-polarised): from 10 s (1 step) to 22 s (4 steps) on 16 vCPUs (AMD EPYC), summing to 1.9 min."]}}